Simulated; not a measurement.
{"formula": "TbGa3", "space_group": "Pm-3m", "property": "orbital make-up of the electronic states", "method": {"name": "r²SCAN, with Löwdin's projections of the states", "program": "our DFT code", "known_error": "In our tests on 61 crystals, our DFT code and VASP agreed within 0.05 eV on a centre and 1 point on a share nine times in ten, but another choice of orbitals often changes a share by 10 to 60% of itself, and typically moves a centre by 0.1 eV, or by 0.3 for an early metal's d and 0.7 for a metal's p."}, "notes": ["Our DFT code projects the states on free atoms' orbitals, made orthogonal by Löwdin's method, and our own script averages over energy, so counts and shares are approximate.", "A shell's centre is the mean energy of the middle 80% of its filled states, over all its element's atoms, and its marks are the means around their 10% and 90% points. Its count includes its share of the bonds, so a formally empty shell has one too.", "Energies are from the Fermi level, and states are counted down to −17 eV. A shell may have gaps between its marks, so its centre is a mean and needn't be a level. Weight in a distant band can pull a mark far out, and the centre too.", "Densities of states are of both spins, and are converged to about 5%, except beside narrow peaks and in dips. Those at the Fermi level are averaged over about 0.1 eV, so beside a steep edge they take in its tail.", "The rest of the states lies in shells that aren't named, such as most elements' outer s, or in no orbital, as between the atoms. Most metals' empty p shells aren't projected on, so their neighbours' counts and shares take in part of that weight.", "The d shell of Tb is wide enough to take in part of the neighbours' states, so its weight in the filled states and at the Fermi level can be too high.", "The remaining notes are on the crystal's structure and ground state.", "A real form can lie above another if it is made at high pressure or temperature. DFT can also misrank two forms, as r²SCAN puts rutile above anatase, and hcp Co above bcc.", "Tb is calculated as trivalent, with its 4f electrons held in the core, so their moment and levels are left out. Its PAW file is pslibrary's, regenerated with an added f projector that was set by agreement with VASP."], "caution": "The crystal's structure or ground state is in some doubt; see the notes after the results.", "values": {"filled_shells": {"Tb 5d": {"electrons_per_atom": 2.6, "centre_eV": -2.69, "lower_mark_eV": -6.7, "upper_mark_eV": -0.5}, "Ga 4s": {"electrons_per_atom": 1.1, "centre_eV": -6.05, "lower_mark_eV": -9.1, "upper_mark_eV": -2.3}, "Ga 4p": {"electrons_per_atom": 1.9, "centre_eV": -3.18, "lower_mark_eV": -7.8, "upper_mark_eV": -0.7}}, "states_at_the_fermi_level_per_eV_per_atom": 0.42, "mean_states_per_eV_per_atom_in_ranges_from_the_fermi_level": {"−1.5 to 0 eV": 0.41, "−0.3 to 0 eV": 0.45, "0 to 0.3 eV": 0.33, "0 to 1.5 eV": 0.36}, "shares_at_the_fermi_level_percent": {"Ga 4p": 48, "Tb 5d": 27, "Ga 4s": 22, "the rest": 3}, "states_at_the_fermi_level_per_eV_per_atom_of_its_element": {"Tb 5d": 0.45, "Ga 4s": 0.12, "Ga 4p": 0.27}}, "structure": {"cell": {"a": 4.246}, "sites": [["Tb", "1a", 0, 0, 0], ["Ga", "3c", 0, 0.5, 0.5]], "relaxed_in": "r²SCAN", "starting_structure": "a calculated one from the Materials Project"}, "ground_state": {"method": "r²SCAN", "program": "our DFT code", "energy_above_hull_meV_per_atom": 44, "magnetic_order_without_4f_moments": "none"}, "notes_on_the_results": {"notes": ["Within 1.5 eV of the Fermi level the density of states, per eV and atom and averaged over about 0.1 eV, is highest (0.73) at the lower end of that range. Within 1.5 eV of the Fermi level it is lowest (0.20) at +0.40 eV.", "The remaining notes are on the crystal's structure and ground state.", "The crystal lies 44 meV per atom above another structure of this formula, one from the Materials Project in space group P6_3/mmc."]}, "run_times": {"this_property": ["Our DFT code, r²SCAN single point with density of states (4 atoms, 9×9×9 k-mesh, 16×16×16 k-mesh for the density of states): 10 s on 4 vCPUs (AMD EPYC)."]}}